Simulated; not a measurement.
{"formula": "Nb5Ge3", "space_group": "I4/mcm", "property": "relaxed structure and ground state", "method": {"name": "r²SCAN", "program": "dft", "in_general": "The crystal is relaxed with density functional theory in a plane-wave PAW code, using r²SCAN, a meta-GGA functional, with spin. DFT starts from a learned potential's guess (PET-MAD or PET-OMat) where that lies near the starting structure, and from the starting structure too where the guess goes far. A few collinear magnetic orders are tried wherever a moment survives, and the relaxation keeps the starting symmetry unless such an order lowers it. All this is at 0 K, for perfectly ordered crystals, without zero-point energy, spin–orbit coupling, a Hubbard U or long-range dispersion forces."}, "structure": {"cell": {"a": 10.188, "c": 5.138}, "sites": [["Nb", "4b", 0, 0.5, 0.25], ["Nb", "16k", 0.0758, 0.2222, 0], ["Ge", "4a", 0, 0, 0.25], ["Ge", "8h", 0.1654, 0.6654, 0]], "relaxed_in": "r²SCAN", "starting_structure": "a calculated one from the Materials Project", "before_relaxation": {"space_group": "I4/mcm", "cell": {"a": 10.213, "c": 5.162}, "sites": [["Nb", "4b", 0, 0.5, 0.25], ["Nb", "16k", 0.0757, 0.2223, 0], ["Ge", "4a", 0, 0, 0.25], ["Ge", "8h", 0.1652, 0.6652, 0]]}}, "values": {"volume_Å3_per_atom": 16.66, "density_g_per_cm3": 8.5, "formation_energy_eV_per_atom": -0.542, "cohesive_energy_eV_per_atom": 6.02, "band_gap_eV": 0.0, "magnetic_order": "none"}, "notes_on_the_results": {"notes": ["Relaxed Nb₅Ge₃: space group I4/mcm, 16 atoms in the primitive cell, 16.66 Å³ per atom, 8.50 g/cm³", "Neighbours: Nb1 has 10 Nb (2 at 2.57 and 8 at 3.20 Å) and 4 Ge at 2.71 Å. Nb2 has 6 Ge (1 at 2.70, 3 at 2.71 and 2 at 2.96 Å) and 9 Nb at 2.91 to 3.38 Å. Ge1 has 2 Ge at 2.57 Å and 8 Nb at 2.71 Å. Ge2 has 10 Nb (2 at 2.70, 4 at 2.71 and 4 at 2.96 Å).", "Formation energy: −0.542 eV per atom, from bcc Nb (space group Im-3m) and Ge (space group Fd-3m).", "Magnetism: no moments. No lower state came from starting with parallel spins.", "Band gap (r²SCAN): none, so it is a metal. The density of states at the Fermi level, averaged over about 0.1 eV, is 0.45 per eV per atom."]}, "run_times": {"this_calculation": ["r²SCAN single point, 5 runs (16 atoms): from 18 s (45 k-points, spin-polarised) to 44 s (160 k-points, spin-polarised, light settings) on 4 vCPUs (AMD EPYC), summing to 2.3 min.", "r²SCAN relaxation (16 atoms, 160 k-points, 5 steps): 7 s on 16 vCPUs (AMD EPYC).", "r²SCAN single point with band energies (16 atoms, 160 k-points, bands at 129 k-points): 16 s on 16 vCPUs (AMD EPYC).", "Together these used 15 vCPU-minutes."]}}